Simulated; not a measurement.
{"formula": "CuAs2O4", "space_group": "P4_2/mbc", "property": "the electronic and static permittivities, Born charges and optical vibrations at Γ", "method": {"name": "the dielectric response, starting from the crystal as relaxed in HSE06+D3", "program": "our DFT code", "run_in": "HSE06+D3", "as_run": ["Our DFT code calculated the response to a field and the vibrations at Γ by perturbation theory in HSE06+D3, for the relaxed crystal, in its magnetic order. The force constants come from a coarser k-mesh than usual, on which soft polar vibrations come out too soft."], "by_quantity": ["birefringence: HSE06+D3, of the electrons alone, at long wavelengths; in size", "refractive index: HSE06+D3, of the electrons alone, at long wavelengths"], "in_general": "Perturbation theory gives the electronic permittivity and, except in most magnets, the Born charges. Where it can't take the ground state's functional, another stands in. Harmonic vibrations give the ions' part. Against measurements, r²SCAN's electronic permittivity was typically 5% off (HSE06's 2%), at worst 31% high or 66% low, and the top frequency 3%. Across 120 crystals, r²SCAN's static permittivity was typically 4% off below 20, and 21% above. Our DFT code gives the electrons' response and force constants. A repeat uses VASP. Our own scripts take slopes where runs give only forces or Berry phases, impose symmetry and sum rules, find the modes, and apply Gonze and Lee's formulas."}, "notes": ["Our DFT code calculated the response to a field and the vibrations at Γ by perturbation theory in HSE06+D3, for the relaxed crystal, in its magnetic order. The force constants come from a coarser k-mesh than usual, on which soft polar vibrations come out too soft."], "structure": {"cell": {"a": 8.537, "c": 5.527}, "sites": [["Cu", "4d", 0, 0.5, 0.25], ["As", "8h", 0.1602, 0.1994, 0], ["O", "8g", 0.2021, 0.7021, 0.25], ["O", "8h", 0.1233, 0.4013, 0]], "relaxed_in": "HSE06+D3", "starting_structure": "a measured one from the Crystallography Open Database"}, "values": {"electronic_permittivity": 3.65, "static_permittivity": 7.2, "refractive_index": 1.911, "birefringence": 0.192, "lowest_optical_vibration_at_Γ_in_cm⁻¹": 31, "highest_vibration_at_Γ_without_the_longitudinal_shift_in_cm⁻¹": 837, "highest_vibration_at_Γ_with_the_longitudinal_shift_in_cm⁻¹": 837}, "notes_on_the_results": {"notes": ["Electronic permittivity ε∞, with the ions held: 3.40 in the plane of a and b and 4.15 along c, with a mean of 3.65. Well below the gap and above the vibrations, the mean gives a refractive index of 1.911, and the birefringence is 0.192, with the higher index for a field along c.", "Born charges in e, as means over directions: Cu +2.12 (principal values +1.88, +2.22 and +2.27), As +2.79 (principal values +1.79, +2.90 and +3.69), O1 −2.07 (principal values −3.91, −1.61 and −0.69), O2 −1.78 (principal values −2.85, −1.49 and −1.01).", "Static permittivity, with the ions free and the cell held: 6.18 in the plane of a and b and 9.37 along c, with a mean of 7.24. Of the 3.59 that the ions add to the mean, 1.30 comes from the vibration at 514 cm⁻¹ (kinetic energy 79% O and 12% Cu), 0.39 from that at 395 cm⁻¹ (81% O and 17% As) and 0.34 from that at 746 cm⁻¹ (89% O). The lowest vibration that adds 0.1 or more is at 72 cm⁻¹ (53% As, 24% O and 23% Cu), and adds 0.31. The polar vibrations' mean frequency, weighted by what each adds and taken over inverse squares, is 174 cm⁻¹.", "Optical vibrations at Γ, without the longitudinal shift, run from 31 to 837 cm⁻¹, and number 81. The lowest one's kinetic energy is 72% As and 28% O, and the highest one's 89% O and 11% As. With the field that a long polar wave brings, the polar vibrations reach 817 cm⁻¹ at most, so the highest frequency is still the 837 of one that isn't polar."]}, "run_times": {"this_calculation": ["Our DFT code, HSE06+D3 DFPT Γ-point phonons with their ground state (28 atoms, 8 k-points, spin-polarised): 29 min on 32 vCPUs (AMD EPYC).", "Our DFT code, HSE06 single point (28 atoms, 12 k-points, spin-polarised): 32 s on 16 vCPUs (AMD EPYC).", "Our DFT code, HSE06 DFPT permittivity and Born charges with their ground state (28 atoms, 12 k-points, spin-polarised): 10 min on 32 vCPUs (AMD EPYC).", "Together these used 21 vCPU-hours."]}}